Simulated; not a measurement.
{"series": "On surfaces of AlF₃, HCl hands one Cl to a metal atom, and leaves with one of the surface's halogen atoms", "what_changes": "the face or the site", "about": "These values are gathered from the members' own records, and the series may have further members that aren't given here. A pair of members is compared in the methods that have both. The methods disagree on it if two put it in opposite orders, each by more than any stated margin, and it's otherwise too close to tell if one is within that margin. Signs are counted likewise. A percentage is null where the mean size is within the margin. Agreement between methods doesn't show that they're right.", "quantities": [{"quantity": "the barrier from the lowest earlier minimum on the surface to the saddle, in eV", "methods_and_checks": ["A model of a step in thermal atomic layer etching. Materials and reagents are varied systematically, so this pair needn't be a known or workable etch. A star marks what is bound to the surface. Each gas is the one written molecule, though some would condense or form dimers, as those of Al and Ga do strongly. Plane-wave PAW DFT on slabs in the DFT code, with no zero-point terms. A learned potential proposed the structures, r²SCAN+rVV10 converged them, and any other method is a single point on those. This sort missed our check against the temperatures at which chlorosilanes begin to exchange Cl for F on fluoride powders, which tests only an order. Over 14 cases, the path's highest point over the free reagent in r²SCAN+rVV10 put 16 of 22 like pairs (73%) in the measured order, where the mark was 75% and chance gives 50%. No other reagent or sort of surface was tested. Si(CH₃)₄, which doesn't react, lay above SiCl₄ on 5 of the 5 fluorides that have both values, where the mark was 5 of 6. No single step's measured barrier was found. RPBE has no dispersion term, so can put a state that dispersion binds, as it does a large adsorbed molecule, far too high. The methods' agreement is therefore also counted without it. A search with twice the effort and another seed led DFT to a highest saddle or a product over 0.1 eV lower in 8 of 28 repeated cases (by up to 1.19 eV), and to another sort of outcome in 3. On bare oxides alone, it found a lower one in 4 of 7. "], "members": [{"member": "amorphous AlF₃", "note": "F* + HCl → Cl* + HF. H goes to a terminal F of the same Al atom. In r²SCAN+rVV10 this path's own products lie 0.2 eV above the saddle. No path was converged up to one of its minima, so a higher saddle may lie there. Its own record lists a doubt. It counts from the gas bound at another site.", "r²SCAN+rVV10": 0.95, "HSE06-D3(BJ)": 0.96, "rev-vdW-DF2": 0.89, "RPBE": 0.76, "ωB97M-V": 1.03}, {"member": "α-AlF₃(01-12) at its fivefold site", "note": "F* + HCl → Cl* + HF. H goes to a terminal F that isn't bonded to that Al atom. Once the gas had left, the ligand moved to another atom. The path rises with no saddle."}, {"member": "α-AlF₃(01-12) at its sixfold site", "note": "F* + HCl → Cl* + HF. H goes to a terminal F of the same Al atom. The path starts after a move of one of the surface's F, whose barrier is unknown. No path was converged up to one of its minima, so a higher saddle may lie there. In r²SCAN+rVV10 another proposed path, which the kept run didn't follow, has a saddle 0.6 eV lower. Its path's highest saddle is another motion's."}, {"member": "α-AlF₃(01-12) with one added AlF₃ unit", "note": "F* + HCl → Cl* + HF. H goes to a terminal F of the same Al atom. No path was converged up to one of its minima, so a higher saddle may lie there. Its own record lists a doubt. It counts from the gas bound at another site.", "r²SCAN+rVV10": 1.62, "HSE06-D3(BJ)": 1.57, "rev-vdW-DF2": 1.49, "RPBE": 1.19, "ωB97M-V": 1.6}, {"member": "α-AlF₃(11-20)", "note": "F* + HCl → Cl* + HF. H goes to a terminal F of the same Al atom. In r²SCAN+rVV10 this path's own products lie 0.7 eV above the saddle.", "r²SCAN+rVV10": 0.46, "HSE06-D3(BJ)": 0.48, "rev-vdW-DF2": 0.45, "RPBE": 0.47, "ωB97M-V": 0.52}], "agreement": {"margin": 0.03, "all methods but RPBE": {"on_each_member's_sign": {"agree": 3, "disagree": 0}, "on_each_pair's_order": {"agree": 3, "disagree": 0}}, "all methods": {"on_each_member's_sign": {"agree": 3, "disagree": 0}, "on_each_pair's_order": {"agree": 3, "disagree": 0}}, "HSE06-D3(BJ) against r²SCAN+rVV10": {"on_each_member's_sign": {"agree": 3, "disagree": 0}, "on_each_pair's_order": {"agree": 3, "disagree": 0}, "mean_difference": -0.00667, "mean_absolute_difference_as_percent_of_the_mean_size": 2.6, "mean_absolute_difference_in_changes_between_members_as_percent_of_their_mean_size": 6.0}, "rev-vdW-DF2 against r²SCAN+rVV10": {"on_each_member's_sign": {"agree": 3, "disagree": 0}, "on_each_pair's_order": {"agree": 3, "disagree": 0}, "mean_difference": -0.0667, "mean_absolute_difference_as_percent_of_the_mean_size": 6.6, "mean_absolute_difference_in_changes_between_members_as_percent_of_their_mean_size": 10.3}, "ωB97M-V against r²SCAN+rVV10": {"on_each_member's_sign": {"agree": 3, "disagree": 0}, "on_each_pair's_order": {"agree": 3, "disagree": 0}, "mean_difference": 0.04, "mean_absolute_difference_as_percent_of_the_mean_size": 5.3, "mean_absolute_difference_in_changes_between_members_as_percent_of_their_mean_size": 8.6}, "RPBE against r²SCAN+rVV10": {"on_each_member's_sign": {"agree": 3, "disagree": 0}, "on_each_pair's_order": {"agree": 3, "disagree": 0}, "mean_difference": -0.203, "mean_absolute_difference_as_percent_of_the_mean_size": 20.8, "mean_absolute_difference_in_changes_between_members_as_percent_of_their_mean_size": 37.9}}}, {"quantity": "the largest rise on the whole way from the reactants to the products, any desorption included, in eV", "methods_and_checks": ["A model of a step in thermal atomic layer etching. Materials and reagents are varied systematically, so this pair needn't be a known or workable etch. A star marks what is bound to the surface. Each gas is the one written molecule, though some would condense or form dimers, as those of Al and Ga do strongly. Plane-wave PAW DFT on slabs in the DFT code, with no zero-point terms. A learned potential proposed the structures, r²SCAN+rVV10 converged them, and any other method is a single point on those. This sort missed our check against the temperatures at which chlorosilanes begin to exchange Cl for F on fluoride powders, which tests only an order. Over 14 cases, the path's highest point over the free reagent in r²SCAN+rVV10 put 16 of 22 like pairs (73%) in the measured order, where the mark was 75% and chance gives 50%. No other reagent or sort of surface was tested. Si(CH₃)₄, which doesn't react, lay above SiCl₄ on 5 of the 5 fluorides that have both values, where the mark was 5 of 6. No single step's measured barrier was found. RPBE has no dispersion term, so can put a state that dispersion binds, as it does a large adsorbed molecule, far too high. The methods' agreement is therefore also counted without it. A search with twice the effort and another seed led DFT to a highest saddle or a product over 0.1 eV lower in 8 of 28 repeated cases (by up to 1.19 eV), and to another sort of outcome in 3. On bare oxides alone, it found a lower one in 4 of 7. "], "members": [{"member": "amorphous AlF₃", "note": "F* + HCl → Cl* + HF. H goes to a terminal F of the same Al atom. In r²SCAN+rVV10 this path's own products lie 0.2 eV above the saddle. No path was converged up to one of its minima, so a higher saddle may lie there. Its own record lists a doubt. It counts from the gas bound at another site.", "r²SCAN+rVV10": 1.17, "HSE06-D3(BJ)": 0.98, "rev-vdW-DF2": 1.03, "RPBE": 0.76, "ωB97M-V": 1.06}, {"member": "α-AlF₃(01-12) at its fivefold site", "note": "F* + HCl → Cl* + HF. H goes to a terminal F that isn't bonded to that Al atom. Once the gas had left, the ligand moved to another atom. The path was followed only to where the leaving halogen is still bonded to the surface, so a saddle may follow, and the rise may be larger. In r²SCAN+rVV10 it is the leaving molecule's desorption (with any later settling of the surface), after the exchange, from the most strongly bound state that a separate search found, into which no path was calculated. Along the path alone it's 1.47 eV. No saddle was found on its path. Its own record lists a doubt.", "r²SCAN+rVV10": 1.65, "HSE06-D3(BJ)": 1.43, "rev-vdW-DF2": 1.43, "RPBE": 0.92, "ωB97M-V": 1.5}, {"member": "α-AlF₃(01-12) at its sixfold site", "note": "F* + HCl → Cl* + HF. H goes to a terminal F of the same Al atom. The path starts after a move of one of the surface's F, whose barrier is unknown. No path was converged up to one of its minima, so a higher saddle may lie there. In r²SCAN+rVV10 another proposed path, which the kept run didn't follow, has a saddle 0.6 eV lower. Its path's highest saddle is another motion's. In r²SCAN+rVV10 it is the leaving molecule's desorption (with any later settling of the surface), after the exchange, from the most strongly bound state that a separate search found, into which no path was calculated. Along the path alone it's 1.50 eV. Its own record lists a doubt.", "r²SCAN+rVV10": 1.66, "HSE06-D3(BJ)": 1.44, "rev-vdW-DF2": 1.43, "RPBE": 0.98, "ωB97M-V": 1.51}, {"member": "α-AlF₃(01-12) with one added AlF₃ unit", "note": "F* + HCl → Cl* + HF. H goes to a terminal F of the same Al atom. No path was converged up to one of its minima, so a higher saddle may lie there. Its own record lists a doubt. It counts from the gas bound at another site.", "r²SCAN+rVV10": 1.62, "HSE06-D3(BJ)": 1.57, "rev-vdW-DF2": 1.49, "RPBE": 1.19, "ωB97M-V": 1.6}, {"member": "α-AlF₃(11-20)", "note": "F* + HCl → Cl* + HF. H goes to a terminal F of the same Al atom. In r²SCAN+rVV10 this path's own products lie 0.7 eV above the saddle.", "r²SCAN+rVV10": 1.31, "HSE06-D3(BJ)": 1.12, "rev-vdW-DF2": 1.11, "RPBE": 0.66, "ωB97M-V": 1.19}], "agreement": {"margin": 0.03, "all methods but RPBE": {"on_each_member's_sign": {"agree": 5, "disagree": 0}, "on_each_pair's_order": {"agree": 7, "disagree": 1, "too_close_to_tell": 2}}, "all methods": {"on_each_member's_sign": {"agree": 5, "disagree": 0}, "on_each_pair's_order": {"agree": 6, "disagree": 2, "too_close_to_tell": 2}}, "HSE06-D3(BJ) against r²SCAN+rVV10": {"on_each_member's_sign": {"agree": 5, "disagree": 0}, "on_each_pair's_order": {"agree": 7, "disagree": 1, "too_close_to_tell": 2}, "mean_difference": -0.174, "mean_absolute_difference_as_percent_of_the_mean_size": 11.7, "mean_absolute_difference_in_changes_between_members_as_percent_of_their_mean_size": 28.0}, "rev-vdW-DF2 against r²SCAN+rVV10": {"on_each_member's_sign": {"agree": 5, "disagree": 0}, "on_each_pair's_order": {"agree": 7, "disagree": 1, "too_close_to_tell": 2}, "mean_difference": -0.184, "mean_absolute_difference_as_percent_of_the_mean_size": 12.4, "mean_absolute_difference_in_changes_between_members_as_percent_of_their_mean_size": 21.2}, "ωB97M-V against r²SCAN+rVV10": {"on_each_member's_sign": {"agree": 5, "disagree": 0}, "on_each_pair's_order": {"agree": 7, "disagree": 1, "too_close_to_tell": 2}, "mean_difference": -0.11, "mean_absolute_difference_as_percent_of_the_mean_size": 7.4, "mean_absolute_difference_in_changes_between_members_as_percent_of_their_mean_size": 22.7}, "RPBE against r²SCAN+rVV10": {"on_each_member's_sign": {"agree": 5, "disagree": 0}, "on_each_pair's_order": {"agree": 6, "disagree": 2, "too_close_to_tell": 2}, "mean_difference": -0.58, "mean_absolute_difference_as_percent_of_the_mean_size": 39.1, "mean_absolute_difference_in_changes_between_members_as_percent_of_their_mean_size": 67.4}}}, {"quantity": "the saddle's energy from the gas, in eV", "methods_and_checks": ["A model of a step in thermal atomic layer etching. Materials and reagents are varied systematically, so this pair needn't be a known or workable etch. A star marks what is bound to the surface. Each gas is the one written molecule, though some would condense or form dimers, as those of Al and Ga do strongly. Plane-wave PAW DFT on slabs in the DFT code, with no zero-point terms. A learned potential proposed the structures, r²SCAN+rVV10 converged them, and any other method is a single point on those. This sort missed our check against the temperatures at which chlorosilanes begin to exchange Cl for F on fluoride powders, which tests only an order. Over 14 cases, the path's highest point over the free reagent in r²SCAN+rVV10 put 16 of 22 like pairs (73%) in the measured order, where the mark was 75% and chance gives 50%. No other reagent or sort of surface was tested. Si(CH₃)₄, which doesn't react, lay above SiCl₄ on 5 of the 5 fluorides that have both values, where the mark was 5 of 6. No single step's measured barrier was found. RPBE has no dispersion term, so can put a state that dispersion binds, as it does a large adsorbed molecule, far too high. The methods' agreement is therefore also counted without it. A search with twice the effort and another seed led DFT to a highest saddle or a product over 0.1 eV lower in 8 of 28 repeated cases (by up to 1.19 eV), and to another sort of outcome in 3. On bare oxides alone, it found a lower one in 4 of 7. "], "members": [{"member": "amorphous AlF₃", "note": "F* + HCl → Cl* + HF. H goes to a terminal F of the same Al atom. In r²SCAN+rVV10 this path's own products lie 0.2 eV above the saddle. No path was converged up to one of its minima, so a higher saddle may lie there. Its own record lists a doubt.", "r²SCAN+rVV10": 0.11, "HSE06-D3(BJ)": 0.22, "rev-vdW-DF2": 0.19, "RPBE": 0.53, "ωB97M-V": 0.27}, {"member": "α-AlF₃(01-12) at its fivefold site", "note": "F* + HCl → Cl* + HF. H goes to a terminal F that isn't bonded to that Al atom. Once the gas had left, the ligand moved to another atom. The path rises with no saddle."}, {"member": "α-AlF₃(01-12) at its sixfold site", "note": "F* + HCl → Cl* + HF. H goes to a terminal F of the same Al atom. The path starts after a move of one of the surface's F, whose barrier is unknown. No path was converged up to one of its minima, so a higher saddle may lie there. In r²SCAN+rVV10 another proposed path, which the kept run didn't follow, has a saddle 0.6 eV lower. Its path's highest saddle is another motion's."}, {"member": "α-AlF₃(01-12) with one added AlF₃ unit", "note": "F* + HCl → Cl* + HF. H goes to a terminal F of the same Al atom. No path was converged up to one of its minima, so a higher saddle may lie there. Its own record lists a doubt.", "r²SCAN+rVV10": 0.54, "HSE06-D3(BJ)": 0.61, "rev-vdW-DF2": 0.58, "RPBE": 0.85, "ωB97M-V": 0.69}, {"member": "α-AlF₃(11-20)", "note": "F* + HCl → Cl* + HF. H goes to a terminal F of the same Al atom. In r²SCAN+rVV10 this path's own products lie 0.7 eV above the saddle.", "r²SCAN+rVV10": -0.39, "HSE06-D3(BJ)": -0.28, "rev-vdW-DF2": -0.25, "RPBE": 0.22, "ωB97M-V": -0.22}], "agreement": {"margin": 0.03, "all methods but RPBE": {"on_each_member's_sign": {"agree": 3, "disagree": 0}, "on_each_pair's_order": {"agree": 3, "disagree": 0}}, "all methods": {"on_each_member's_sign": {"agree": 2, "disagree": 1}, "on_each_pair's_order": {"agree": 3, "disagree": 0}}, "HSE06-D3(BJ) against r²SCAN+rVV10": {"on_each_member's_sign": {"agree": 3, "disagree": 0}, "on_each_pair's_order": {"agree": 3, "disagree": 0}, "mean_difference": 0.0967, "mean_absolute_difference_as_percent_of_the_mean_size": 27.9, "mean_absolute_difference_in_changes_between_members_as_percent_of_their_mean_size": 4.3}, "rev-vdW-DF2 against r²SCAN+rVV10": {"on_each_member's_sign": {"agree": 3, "disagree": 0}, "on_each_pair's_order": {"agree": 3, "disagree": 0}, "mean_difference": 0.0867, "mean_absolute_difference_as_percent_of_the_mean_size": 25.0, "mean_absolute_difference_in_changes_between_members_as_percent_of_their_mean_size": 10.8}, "ωB97M-V against r²SCAN+rVV10": {"on_each_member's_sign": {"agree": 3, "disagree": 0}, "on_each_pair's_order": {"agree": 3, "disagree": 0}, "mean_difference": 0.16, "mean_absolute_difference_as_percent_of_the_mean_size": 46.2, "mean_absolute_difference_in_changes_between_members_as_percent_of_their_mean_size": 2.2}, "RPBE against r²SCAN+rVV10": {"on_each_member's_sign": {"agree": 2, "disagree": 1}, "on_each_pair's_order": {"agree": 3, "disagree": 0}, "mean_difference": 0.447, "mean_absolute_difference_as_percent_of_the_mean_size": 128.8, "mean_absolute_difference_in_changes_between_members_as_percent_of_their_mean_size": 32.3}}}, {"quantity": "the adsorption energy, in eV", "methods_and_checks": ["A model of a step in thermal atomic layer etching. Materials and reagents are varied systematically, so this pair needn't be a known or workable etch. A star marks what is bound to the surface. Each gas is the one written molecule, though some would condense or form dimers, as those of Al and Ga do strongly. Plane-wave PAW DFT on slabs in the DFT code, with no zero-point terms. A learned potential proposed the structures, r²SCAN+rVV10 converged them, and any other method is a single point on those. This sort missed our check against the temperatures at which chlorosilanes begin to exchange Cl for F on fluoride powders, which tests only an order. Over 14 cases, the path's highest point over the free reagent in r²SCAN+rVV10 put 16 of 22 like pairs (73%) in the measured order, where the mark was 75% and chance gives 50%. No other reagent or sort of surface was tested. Si(CH₃)₄, which doesn't react, lay above SiCl₄ on 5 of the 5 fluorides that have both values, where the mark was 5 of 6. No single step's measured barrier was found. RPBE has no dispersion term, so can put a state that dispersion binds, as it does a large adsorbed molecule, far too high. The methods' agreement is therefore also counted without it. A search with twice the effort and another seed led DFT to a highest saddle or a product over 0.1 eV lower in 8 of 28 repeated cases (by up to 1.19 eV), and to another sort of outcome in 3. On bare oxides alone, it found a lower one in 4 of 7. "], "members": [{"member": "amorphous AlF₃", "note": "F* + HCl → Cl* + HF. Its own record lists a doubt.", "r²SCAN+rVV10": -0.84, "HSE06-D3(BJ)": -0.74, "rev-vdW-DF2": -0.7, "RPBE": -0.22, "ωB97M-V": -0.76}, {"member": "α-AlF₃(01-12) at its fivefold site", "note": "F* + HCl → Cl* + HF. Once the gas had left, the ligand moved to another atom. Its own record lists a doubt.", "r²SCAN+rVV10": -1.11, "HSE06-D3(BJ)": -0.99, "rev-vdW-DF2": -0.94, "RPBE": -0.37, "ωB97M-V": -0.96}, {"member": "α-AlF₃(01-12) at its sixfold site", "note": "F* + HCl → Cl* + HF. Its own record lists a doubt.", "r²SCAN+rVV10": -1.12, "HSE06-D3(BJ)": -0.99, "rev-vdW-DF2": -0.94, "RPBE": -0.37, "ωB97M-V": -0.96}, {"member": "α-AlF₃(01-12) with one added AlF₃ unit", "note": "F* + HCl → Cl* + HF. Its own record lists a doubt.", "r²SCAN+rVV10": -1.08, "HSE06-D3(BJ)": -0.96, "rev-vdW-DF2": -0.91, "RPBE": -0.35, "ωB97M-V": -0.91}, {"member": "α-AlF₃(11-20)", "note": "F* + HCl → Cl* + HF.", "r²SCAN+rVV10": -0.85, "HSE06-D3(BJ)": -0.76, "rev-vdW-DF2": -0.71, "RPBE": -0.25, "ωB97M-V": -0.73}], "agreement": {"margin": 0.03, "all methods but RPBE": {"on_each_member's_sign": {"agree": 5, "disagree": 0}, "on_each_pair's_order": {"agree": 6, "disagree": 0, "too_close_to_tell": 4}}, "all methods": {"on_each_member's_sign": {"agree": 5, "disagree": 0}, "on_each_pair's_order": {"agree": 6, "disagree": 0, "too_close_to_tell": 4}}, "HSE06-D3(BJ) against r²SCAN+rVV10": {"on_each_member's_sign": {"agree": 5, "disagree": 0}, "on_each_pair's_order": {"agree": 6, "disagree": 0, "too_close_to_tell": 4}, "mean_difference": 0.112, "mean_absolute_difference_as_percent_of_the_mean_size": 11.2, "mean_absolute_difference_in_changes_between_members_as_percent_of_their_mean_size": 12.2}, "rev-vdW-DF2 against r²SCAN+rVV10": {"on_each_member's_sign": {"agree": 5, "disagree": 0}, "on_each_pair's_order": {"agree": 6, "disagree": 0, "too_close_to_tell": 4}, "mean_difference": 0.16, "mean_absolute_difference_as_percent_of_the_mean_size": 16.0, "mean_absolute_difference_in_changes_between_members_as_percent_of_their_mean_size": 13.4}, "ωB97M-V against r²SCAN+rVV10": {"on_each_member's_sign": {"agree": 5, "disagree": 0}, "on_each_pair's_order": {"agree": 7, "disagree": 0, "too_close_to_tell": 3}, "mean_difference": 0.136, "mean_absolute_difference_as_percent_of_the_mean_size": 13.6, "mean_absolute_difference_in_changes_between_members_as_percent_of_their_mean_size": 26.8}, "RPBE against r²SCAN+rVV10": {"on_each_member's_sign": {"agree": 5, "disagree": 0}, "on_each_pair's_order": {"agree": 6, "disagree": 0, "too_close_to_tell": 4}, "mean_difference": 0.688, "mean_absolute_difference_as_percent_of_the_mean_size": 68.8, "mean_absolute_difference_in_changes_between_members_as_percent_of_their_mean_size": 51.2}}}, {"quantity": "the reaction energy, in eV", "methods_and_checks": ["A model of a step in thermal atomic layer etching. Materials and reagents are varied systematically, so this pair needn't be a known or workable etch. A star marks what is bound to the surface. Each gas is the one written molecule, though some would condense or form dimers, as those of Al and Ga do strongly. Plane-wave PAW DFT on slabs in the DFT code, with no zero-point terms. A learned potential proposed the structures, r²SCAN+rVV10 converged them, and any other method is a single point on those. This sort missed our check against the temperatures at which chlorosilanes begin to exchange Cl for F on fluoride powders, which tests only an order. Over 14 cases, the path's highest point over the free reagent in r²SCAN+rVV10 put 16 of 22 like pairs (73%) in the measured order, where the mark was 75% and chance gives 50%. No other reagent or sort of surface was tested. Si(CH₃)₄, which doesn't react, lay above SiCl₄ on 5 of the 5 fluorides that have both values, where the mark was 5 of 6. No single step's measured barrier was found. RPBE has no dispersion term, so can put a state that dispersion binds, as it does a large adsorbed molecule, far too high. The methods' agreement is therefore also counted without it. A search with twice the effort and another seed led DFT to a highest saddle or a product over 0.1 eV lower in 8 of 28 repeated cases (by up to 1.19 eV), and to another sort of outcome in 3. On bare oxides alone, it found a lower one in 4 of 7. "], "members": [{"member": "amorphous AlF₃", "note": "F* + HCl → Cl* + HF. Its own record lists a doubt.", "r²SCAN+rVV10": 0.33, "HSE06-D3(BJ)": 0.23, "rev-vdW-DF2": 0.33, "RPBE": 0.33, "ωB97M-V": 0.3}, {"member": "α-AlF₃(01-12) at its fivefold site", "note": "F* + HCl → Cl* + HF. Once the gas had left, the ligand moved to another atom. A first search with the ligand held on the reacting atom put it 0.7 eV higher in r²SCAN+rVV10. Its own record lists a doubt.", "r²SCAN+rVV10": 0.35, "HSE06-D3(BJ)": 0.25, "rev-vdW-DF2": 0.34, "RPBE": 0.42, "ωB97M-V": 0.31}, {"member": "α-AlF₃(01-12) at its sixfold site", "note": "F* + HCl → Cl* + HF. Its own record lists a doubt.", "r²SCAN+rVV10": 0.35, "HSE06-D3(BJ)": 0.25, "rev-vdW-DF2": 0.35, "RPBE": 0.41, "ωB97M-V": 0.31}, {"member": "α-AlF₃(01-12) with one added AlF₃ unit", "note": "F* + HCl → Cl* + HF. Its own record lists a doubt.", "r²SCAN+rVV10": 0.31, "HSE06-D3(BJ)": 0.22, "rev-vdW-DF2": 0.31, "RPBE": 0.3, "ωB97M-V": 0.29}, {"member": "α-AlF₃(11-20)", "note": "F* + HCl → Cl* + HF.", "r²SCAN+rVV10": 0.27, "HSE06-D3(BJ)": 0.18, "rev-vdW-DF2": 0.28, "RPBE": 0.37, "ωB97M-V": 0.24}], "agreement": {"margin": 0.03, "all methods but RPBE": {"on_each_member's_sign": {"agree": 5, "disagree": 0}, "on_each_pair's_order": {"agree": 3, "disagree": 0, "too_close_to_tell": 7}}, "all methods": {"on_each_member's_sign": {"agree": 5, "disagree": 0}, "on_each_pair's_order": {"agree": 2, "disagree": 2, "too_close_to_tell": 6}}, "HSE06-D3(BJ) against r²SCAN+rVV10": {"on_each_member's_sign": {"agree": 5, "disagree": 0}, "on_each_pair's_order": {"agree": 4, "disagree": 0, "too_close_to_tell": 6}, "mean_difference": -0.096, "mean_absolute_difference_as_percent_of_the_mean_size": 29.8, "mean_absolute_difference_in_changes_between_members_as_percent_of_their_mean_size": 15.0}, "rev-vdW-DF2 against r²SCAN+rVV10": {"on_each_member's_sign": {"agree": 5, "disagree": 0}, "on_each_pair's_order": {"agree": 4, "disagree": 0, "too_close_to_tell": 6}, "mean_difference": 0.0, "mean_absolute_difference_as_percent_of_the_mean_size": 1.2, "mean_absolute_difference_in_changes_between_members_as_percent_of_their_mean_size": 20.0}, "ωB97M-V against r²SCAN+rVV10": {"on_each_member's_sign": {"agree": 5, "disagree": 0}, "on_each_pair's_order": {"agree": 4, "disagree": 0, "too_close_to_tell": 6}, "mean_difference": -0.032, "mean_absolute_difference_as_percent_of_the_mean_size": 9.9, "mean_absolute_difference_in_changes_between_members_as_percent_of_their_mean_size": 25.0}, "RPBE against r²SCAN+rVV10": {"on_each_member's_sign": {"agree": 5, "disagree": 0}, "on_each_pair's_order": {"agree": 4, "disagree": 2, "too_close_to_tell": 4}, "mean_difference": 0.044, "mean_absolute_difference_as_percent_of_the_mean_size": 14.9, "mean_absolute_difference_in_changes_between_members_as_percent_of_their_mean_size": 145.0}}}]}